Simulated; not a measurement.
{"formula": "Mg8B5N10I", "space_group": "Imma", "property": "point defect", "of": {"defect": "I vacancy"}, "method": {"name": "r²SCAN supercell at one k-point, searched from several starting structures in PBEsol, corrected for its size, and set against HSE06's band edges", "program": "VASP 6.6.1, with our DFT code for the band edges and the permittivity, and pydefect 0.10.1 for the correction", "known_error": "Seven anion vacancies' levels were 0.6 eV from measured ones on average; formation energies were 0.5 eV off for Schottky and Frenkel pairs, nearly all in halides, and a like calculation of neutral oxygen vacancies was 0.8 eV off."}, "notes": ["Charges from +1 to −1 were calculated, in a supercell of 96 atoms whose images lie 9.9 Å apart. There, at one mean-value k-point, away from Γ, VASP relaxed seven defect structures with PBEsol, and then, with r²SCAN, the best at each charge that the defect held. A relaxation stops, often at its first step in the second functional, once it is predicted to gain under 4 meV more in the first or 8 meV in the second, and that gain is counted. One that runs out of steps may have up to 50 meV left. The size correction (after Kumagai and Oba) uses a static permittivity of 5.2 to 7.2 by axis.", "The remaining notes are on the crystal's structure and ground state.", "The gap in r²SCAN is typically 20 to 30% too narrow, by our tests."], "structure": {"cell": {"a": 9.347, "b": 13.526, "c": 11.18}, "sites": [["Mg", "8f", 0.2487, 0, 0], ["Mg", "8g", 0.25, 0.0657, 0.25], ["Mg", "8g", 0.25, 0.6452, 0.25], ["Mg", "8i", 0.2039, 0.25, 0.0252], ["B", "4e", 0, 0.25, 0.8463], ["B", "8h", 0, 0.0443, 0.6481], ["B", "8h", 0, 0.1138, 0.0994], ["N", "8i", 0.1425, 0.25, 0.8492], ["N", "16j", 0.1424, 0.0432, 0.65], ["N", "16j", 0.1431, 0.1152, 0.0972], ["I", "4e", 0, 0.25, 0.4031]], "relaxed_in": "r²SCAN", "starting_structure": "a measured one from the Crystallography Open Database"}, "values": {"host_band_gap_eV": 3.93, "stable_charges": [1, 0, -1], "transition_levels": [{"charges": "+1/0", "above_valence_band_eV": 2.97, "below_conduction_band_eV": 0.96}, {"charges": "0/-1", "above_valence_band_eV": 3.86, "below_conduction_band_eV": 0.07}], "formation_energy_with_fermi_level_at_valence_band_top_eV": {"+1": -1.07, "0": 1.9, "-1": 5.76}, "formation_energy_with_fermi_level_in_mid_gap_eV": 0.9, "growth_for_these_energies": {"favours_the_defect": "most", "chemical_potentials_from_elements_at_0_K_eV": {"I": -1.84}, "in_equilibrium_with": ["the phases into which the crystal would decompose, in its place", "elemental Mg", "solid MgI₂ from the Materials Project"]}, "opposite_growth": {"chemical_potentials_from_elements_at_0_K_eV": {"I": -1.42}, "in_equilibrium_with": ["the phases into which the crystal would decompose, in its place", "N₂ gas at 1000 K and 1 bar", "solid MgI₂ from the Materials Project", "solid Mg₃N₂ from the Materials Project"], "adds_to_formation_energy_eV": 0.43}, "unpaired_electrons": {"+1": 0, "0": 1, "-1": 0}, "capture_of_a_carrier": {"charge_before": 0, "captures": "hole", "zero_phonon_line_eV": 2.97, "relaxation_energy_eV": 0.7, "mean_phonon_energy_meV": 57, "huang_rhys_factor": 12.3, "classical_barrier_to_nonradiative_capture_eV": 1.85, "emission_peak_if_radiative_eV": 2.27, "emission_width_at_300_K_eV": 0.52}}, "ground_state": {"method": "r²SCAN", "program": "our DFT code", "energy_above_hull_meV_per_atom": 13, "magnetic_order": "none"}, "notes_on_the_results": {"notes": ["Aligned by the mean electrostatic potential, HSE06's valence-band top lies 0.57 eV below r²SCAN's, and its conduction-band bottom 0.19 eV above r²SCAN's, whose gap is 3.17 eV with the supercell's settings. These values leave out spin–orbit coupling, which hardly changes the ground state's gap. Unless it is said below, a deep level stays put while those edges move, so its depth changes by that edge's shift.", "At a charge of +1, its 2 nearest Mg (at first 2.88 Å away) move about 0.25 Å outwards. At a charge of 0, with one unpaired electron and 50% of the atoms' spin on two Mg and four N, its 2 nearest Mg (at first 2.88 Å away) move about 0.05 Å inwards. At a charge of −1, its 2 nearest Mg (at first 2.88 Å away) move about 0.2 Å inwards.", "These energies put the crystal 13 meV per atom above its competing phases of other formulas, which is within the functional's error, so it is taken as level with them, which narrows the chemical potentials' range or fixes them.", "At a charge of 0 the defect can capture a hole from the valence-band top, which frees 2.97 eV. The atoms then move, by 2.2 amu^½ Å in mass-weighted distance, and give 0.70 eV to phonons, so the emission peaks at 2.27 eV. Of that relaxation, 0.24 eV is the correction for the cell's size, mostly for the ions' polarisation beyond it. The motion and its forces are only those within the cell. By the forces that set off that motion, the phonons' mean energy is 57 meV, and so the Huang–Rhys factor is 12. That makes the band 0.47 eV wide at half its height in the cold, and 0.52 eV at 300 K. The two states' parabolas cross 1.9 eV up, which is the classical barrier to capture without light. Any error in HSE06's gap passes into these energies. Stiff modes rule the phonons' mean energy, so the Huang–Rhys factor is a lower bound. The hole is taken from its band's edge, though by this method it first traps itself in this crystal, by 0.33 eV, which would lower the zero-phonon line by as much. In our tests in GaN, this method's emission peaks were 0.15 to 0.9 eV too low.", "I₂ and N₂ are taken as no richer than at 1000 K and 1 bar, and all else is at 0 K. With the Fermi level less than 1.07 eV above the valence-band top its energy is below zero, so it would form until it had pushed the Fermi level back.", "The level (0/−1) lies inside r²SCAN's own conduction band, and would leave the gap if it moved with that edge to HSE06's. The level (0/−1) lies so near the conduction-band bottom that the charge −1 may not be stable. HSE06 often makes so wide a gap too narrow, by a few tenths of an eV or, in the widest, by over 2 eV, so levels may lie further from one edge or both than is given, and one just inside the true gap may be missed. The edges' error also passes into the formation energies of charged states, and of those with a shallow or localised carrier."]}, "run_times": {"this_property": ["Our DFT code, HSE06 single point (48 atoms, 2×2×2 k-mesh): 2.1 min on 16 vCPUs (Intel Xeon).", "Our DFT code, r²SCAN single point with band energies (48 atoms, 3×3×3 k-mesh, bands at 4 k-points): 8 s on 16 vCPUs (AMD EPYC).", "Our DFT code, r²SCAN DFPT Γ-point phonons, permittivity and Born charges with their ground state (48 atoms, 16 k-points, further k-points of its own for the field's response): 1.8 min on 16 vCPUs (AMD EPYC).", "pydefect, finite-size charge corrections, 8 runs: 2 to 5 s each on 4 vCPUs (AMD EPYC), summing to 21 s.", "Its runs, timed or not, include those on the perfect crystal, and any on an element, but not those behind its hull of competing phases."]}}